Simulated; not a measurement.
{"formula": "Li2MgSbS4", "space_group": "Imma", "property": "orbital make-up of the electronic states", "method": {"name": "r²SCAN, with Löwdin's projections of the states", "program": "our DFT code", "known_error": "In our tests on 61 crystals, our DFT code and VASP agreed within 0.05 eV on a centre and 1 point on a share nine times in ten, but another choice of orbitals often changes a share by 10 to 60% of itself, and typically moves a centre by 0.1 eV, or by 0.3 for an early metal's d and 0.7 for a metal's p."}, "notes": ["Our DFT code projects the states on free atoms' orbitals, made orthogonal by Löwdin's method, and our own script averages over energy, so counts and shares are approximate.", "A shell's centre is the mean energy of the middle 80% of its filled states, over all its element's atoms, and its marks are the means around their 10% and 90% points. Its count includes its share of the bonds, so a formally empty shell has one too.", "Energies are from the Fermi level, and states are counted down to −17 eV. A shell may have gaps between its marks, so its centre is a mean and needn't be a level. Weight in a distant band can pull a mark far out, and the centre too.", "Densities of states are of both spins, and are converged to about 5%, except beside narrow peaks and in dips. Those at the Fermi level are averaged over about 0.1 eV, so beside a steep edge they take in its tail.", "The rest of the states lies in shells that aren't named, such as most elements' outer s, or in no orbital, as between the atoms. Most metals' empty p shells aren't projected on, so their neighbours' counts and shares take in part of that weight.", "These states are calculated without spin–orbit coupling, which would split Sb 5p."], "structure": {"cell": {"a": 7.426, "b": 7.47, "c": 10.552}, "sites": [["Li", "4a", 0, 0, 0], ["Li", "4c", 0.25, 0.25, 0.25], ["Mg", "4b", 0, 0, 0.5], ["Sb", "4d", 0.25, 0.25, 0.75], ["S", "8h", 0, 0.0025, 0.2528], ["S", "8i", 0.2441, 0.25, 0.5049]], "relaxed_in": "r²SCAN", "starting_structure": "a calculated one from the Alexandria database"}, "values": {"filled_shells": {"Sb 5s": {"electrons_per_atom": 1.7, "centre_eV": -9.31, "lower_mark_eV": -14.5, "upper_mark_eV": -1.2}, "Sb 5p": {"electrons_per_atom": 2.3, "centre_eV": null, "lower_mark_eV": null, "upper_mark_eV": -3.4}, "S 3p": {"electrons_per_atom": 5.0, "centre_eV": -2.87, "lower_mark_eV": -5.3, "upper_mark_eV": -1.3}}, "states_at_the_fermi_level_per_eV_per_atom": 0.25, "mean_states_per_eV_per_atom_in_ranges_from_the_fermi_level": {"−1.5 to 0 eV": 0.3, "−0.3 to 0 eV": 0.19, "0 to 0.3 eV": 0.3, "0 to 1.5 eV": 0.083}, "shares_at_the_fermi_level_percent": {"S 3p": 68, "Sb 5s": 24, "Sb 5p": 1, "the rest": 7}, "states_at_the_fermi_level_per_eV_per_atom_of_its_element": {"Sb 5s": 0.47, "Sb 5p": 0.026, "S 3p": 0.34}}, "ground_state": {"method": "r²SCAN", "program": "our DFT code", "energy_above_hull_meV_per_atom": 51, "magnetic_order": "none"}, "notes_on_the_results": {"notes": ["Part of Sb 5p lies far down, among the s bands, which pull its lower mark down to −13.3 eV, and can pull its centre too, which comes out at −6.24 eV, so neither is given as a value.", "Within 1.5 eV of the Fermi level the density of states, per eV and atom and averaged over about 0.1 eV, is highest (0.83) at −1.25 eV. Within 1.5 eV of the Fermi level it is lowest (0.000) at +1.35 eV."]}, "run_times": {"this_property": ["Our DFT code, r²SCAN single point with density of states (16 atoms, 7×7×7 k-mesh, 13×13×13 k-mesh for the density of states): 35 s on 16 vCPUs (Intel Xeon)."]}}